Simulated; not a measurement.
{"formula": "Y2Co3Ge", "space_group": "P6_3/mmc", "property": "optical response and colour of a metal", "method": {"name": "r²SCAN", "program": "dft", "known_error": "In our tests on 21 metals, its reflectance near 633 nm missed the measured one by 4 percentage points in the median, but by 19 to 28 in copper, TiN and AuAl₂, and in an earlier test by 38 in VN."}, "notes": ["The spectrum is that of independent particles, without local fields or spin–orbit coupling. The free electrons' damping isn't calculated, but taken as 0.1 eV. The transitions between bands are smeared by 0.1 eV, and their lifetimes, which would smooth peaks and dips, are left out.", "A reflectance is a flat surface's at normal incidence, and the colour is that of its mirror reflection in daylight. They and ε are means over polarisations. The film is free-standing and has that mean ε, and the sunlight is AM1.5G. The sphere is far smaller than the wavelength, and a value for a range is a mean over photon energy.", "These are the figures of the magnetic order that is given, and can change much with that order. The plasma energy and colour can be far off if the moments are false.", "The lowest plasmon is taken as the first energy at which ε₁ rises through zero with an ε₂ under 2, or under 5 if that zero is sharp. The strongest peak of energy loss can lie far higher. Over 8 eV ε₁ often grazes zero, so the plasmon can be many eV wide, and another zero could have counted. Its energy hasn't been tested against measurement.", "The remaining notes are on the crystal's structure and ground state.", "r²SCAN puts the magnetic metals Cr, Fe and Co too low in energy beside many of their compounds, so one that has been made can seem unstable, most of all where that element is among its competing phases.", "r²SCAN can give a metal moments that are too large, or that the real one lacks, and can choose the wrong order."], "values": {"unscreened_plasma_energy_of_free_electrons_eV": 2.43, "least_unscreened_plasma_energy_over_polarisations_eV": 2.08, "polarisation_of_plasmon_and_onset": "along c", "lowest_plasmon_eV": 15.49, "interband_onset_eV": null, "reflectance_percent": {"450 nm": 54, "550 nm": 56, "633 nm": 58, "650 nm": 58}, "permittivity_at_633_nm": {"ε1": -0.83, "ε2": 24}, "interband_ε2": {"0.5 eV": 31, "0.75 eV": 38, "1 eV": 35, "1.25 eV": 33, "1.5 eV": 32, "2 eV": 24, "3 eV": 14, "5 eV": 8.5}, "plasmonic_quality_−ε1/ε2_at_633_nm": 0.03, "colour_CIELAB": {"L*": 79, "a*": 2, "b*": 3, "C*": 3}, "sunlight_absorbed_by_an_opaque_piece_percent": 43, "daylight_through_a_10_nm_film_percent": 22, "width_of_hyperbolic_range_eV": 0.0, "absorption_of_a_small_sphere_in_water_um2_per_um3": {"400 to 700 nm": 14, "700 to 1350 nm": 3.8}, "mean_interband_ε2_from_800_to_2500_nm": 34}, "structure": {"cell": {"a": 5.149, "c": 8.592}, "sites": [["Y", "4f", "1/3", "2/3", 0.0694], ["Co", "6h", 0.8252, 0.6504, 0.25], ["Ge", "2a", 0, 0, 0]], "relaxed_in": "r²SCAN", "starting_structure": "a calculated one from the Alexandria database"}, "ground_state": {"method": "r²SCAN", "program": "dft", "energy_above_hull_meV_per_atom": 129, "magnetic_order": "ferromagnetic"}, "notes_on_the_results": {"notes": ["The free electrons' plasma energy is 2.43 eV (2.1 across c and 3.0 along c). The plasmon is given for light polarised along c, where the crystal conducts best. That polarisation's ε₁ first rises through zero at 0.55 eV, but with an ε₂ of 34 that is too damped to count as a plasmon. The lowest zero that is sharp, or has little loss, is the plasmon at 15.49 eV.", "Up to 8 eV, the mean ε₂ of the transitions between bands has a local peak of 38 at 0.8 eV. For light polarised along c, the ε₂ of the transitions between bands is already over 1 at 0.3 eV, the lowest energy that is looked at, so no onset is given. A clear window, in which it stays under 1 just above the plasmon, is looked for only where the plasmon lies under 5 eV.", "At 633 nm, by axis, ε is 3.6 + 24i across c and −9.6 + 25i along c. Depending on the polarisation, it reflects 55% across c and 65% along c, a contrast of 11 points by the unrounded values.", "The absorption of a small sphere of it in water has no strong, clear peak between 0.5 and 5 eV, but rises to 57 μm² per μm³ by 5 eV. The sphere's plasmon needs ε₁ near −3.5 and a small ε₂.", "From 1.53 eV to 2.65 eV, ε₁ is negative for one polarisation and positive for another, and that is the widest of several such stretches. But to count as hyperbolic it has to be larger in size than ε₂ in both, and no such range is 0.05 eV wide. Within that stretch it comes nearest at 1.70 eV, where ε is 8.2 + 27i across c and −12 + 37i along c."]}, "run_times": {"this_property": ["r²SCAN single point with independent-particle optics (12 atoms, 600 k-points, 202 bands, k·p interpolation between the k-points, spin-polarised): 92 s on 16 vCPUs (AMD EPYC)."]}}